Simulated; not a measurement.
{"formula": "Cu2FeSnS4", "space_group": "P-42m", "property": "piezoelectric response", "method": {"name": "r²SCAN+U (U = 2.5 eV on Fe), from the Berry phases and stresses of strained cells, the Born charges and the vibrations at Γ, at 0 K, with those charges from Berry phases, and with the electronic permittivity in PBEsol+U (U = 3.5 eV on Fe), in its magnetic order", "program": "dft", "known_error": "In our tests of r²SCAN on three crystals like wurtzite, d₃₃ was 2 to 20% from the measured one, and a soft crystal's coefficients, or those whose electrons' and atoms' parts largely cancel, can be much further off; none of those tests was on a magnet or was in r²SCAN+U."}, "notes": ["The coefficients are the independent ones of one domain, in Voigt's notation, with x along a and y in the plane of a and b. e is for a held strain, and d for a free crystal.", "HSE06, or a U, can also open a gap in a crystal that is really a metal, and an insulator's response then doesn't apply to it.", "The remaining notes are on the crystal's structure and ground state.", "r²SCAN can give a metal moments that are too large, or that the real one lacks, and can choose the wrong order."], "caution": "Some of these results are doubtful; see the notes after them.", "values": {"largest_longitudinal_e_C_per_m2": 0.13, "largest_longitudinal_d_pC_per_N": 1.6, "largest_shear_d_pC_per_N": 2.9, "size_of_hydrostatic_d_pC_per_N": 0.0, "largest_longitudinal_g_mV_m_per_N": 13.3, "largest_thickness_coupling_k2_percent": 0.1, "largest_shear_thickness_coupling_k2_percent": 0.3, "largest_clamped_film_e31f_C_per_m2": 0.13, "largest_harvesting_figure_GPa": 0.1, "e_C_per_m2": {"e14": -0.11, "e36": -0.13}, "d_pC_per_N": {"d14": -2.7, "d36": -2.9}, "elastic_constants_GPa": {"C11": 100, "C12": 68.6, "C13": 62.2, "C33": 96.1, "C44": 40.4, "C66": 45.1}}, "structure": {"cell": {"a": 5.442, "c": 5.313}, "sites": [["Cu", "2e", 0.5, 0, 0], ["Fe", "1b", 0.5, 0.5, 0.5], ["Sn", "1c", 0, 0, 0.5], ["S", "4n", 0.2613, 0.2613, 0.2358]], "relaxed_in": "r²SCAN", "starting_structure": "a calculated one from the Materials Project"}, "ground_state": {"method": "r²SCAN", "program": "dft", "energy_above_hull_meV_per_atom": 19, "magnetic_order": "antiferromagnetic"}, "notes_on_the_results": {"notes": ["In r²SCAN the gap is under 0.3 eV, so the crystal was relaxed again in r²SCAN+U, with a U of 2.5 eV on Fe. These results are for that crystal, and the structure that is given is the one from which it began. The new cell is 1.5% larger, and its gap on the k-mesh is 0.45 eV.", "Perturbation theory here doesn't take r²SCAN with spin, so the electronic permittivity, on which k² and g rest in part, is PBEsol+U's. HSE06 gave no electronic permittivity. The response to a field didn't converge with the k-points of our usual mesh, and no finer one was run. So PBEsol stood in for HSE06, with a U of 3.5 eV on Fe. In our tests PBEsol+U's value was 8 to 34% above HSE06's in seven magnets, and 81% in one with a narrow gap, so it doesn't compare well with another crystal's in HSE06.", "The longitudinal e is largest in size along (x, y, z) = (0.58, 0.58, 0.58), at −0.13 C/m². Of that, +0.67 comes from the electrons with the atoms held, and −0.80 from the atoms' shifts.", "A plate's most nearly longitudinal thickness vibration has a coupling k² of up to 0.1%, with the plate's normal along (x, y, z) = (0.56, 0.56, 0.60). Along it, the static permittivity with the cell held is 13.5, and the stiffness against stretching is 131 GPa. A shear thickness vibration's k² is up to 0.3%, with the normal along (x, y, z) = (0.69, 0.00, 0.72). Its motion is along (x, y, z) = (0.00, 1.00, 0.00), with an e of 0.12 C/m² in size and a stiffness at zero field of 42.6 GPa. The static permittivity along that normal is 13.4.", "In a film that its substrate holds in the plane, the transverse coefficient e₃₁,f, which is the charge on its faces for a stretch in the plane, is up to 0.13 C/m² in size, with the film's normal along c. With that normal, e₃₁,f is −0.13 C/m² for a stretch along (x, y, z) = (0.71, 0.71, 0.00), against +0.13 for one across that. Of the −0.13, +0.51 comes from the electrons with the atoms held, and −0.64 from the atoms' shifts, to which the vibration at 298 cm⁻¹ (59% S and 34% Fe, by kinetic energy) gives −0.44. The harvesting figure e₃₁,f²/ε is up to 0.1 GPa, with the normal along c, where the film's relative permittivity is 13.0.", "In size, the largest longitudinal d is 1.6 pC/N, along (x, y, z) = (0.58, 0.58, 0.58). The largest voltage coefficient g of a plate with electrodes on its faces, which is d over the free crystal's permittivity, both along its normal, is 13.3 mV m/N, along (x, y, z) = (0.57, 0.57, 0.58). The largest shear coefficient of any cut is 2.9 pC/N in size, with the field along c, and the shear in the plane normal to the field. The crystal isn't polar, so an equal pressure on all sides gives no polarisation.", "The electrons' and the atoms' parts largely cancel, so e and the figures that follow from it are rough.", "The crystal has no gap in r²SCAN, and a separate run found one of 1.03 eV in HSE06. That gap is without spin–orbit coupling, which could narrow or close it.", "A comparison in PBEsol, with a U of 3.5 eV on Fe, on the crystal relaxed again, gave no result. In PBEsol+U the gap is only 0.09 eV, under our limit of 0.1 eV, below which the response to a field may not be converged. That relaxation, and any run in PBEsol with phonons or Berry phases, count in this record's times, but not in its values.", "The remaining notes are on the crystal's structure and ground state.", "The ground state's bands, in r²SCAN, touch or overlap only slightly, and that functional can close a real gap."]}, "run_times": {"this_property": ["r²SCAN+U single point, 5 runs (16 atoms, spin-polarised): from 15 s (16 k-points, light settings) to 63 s (128 k-points) on 4 vCPUs (AMD EPYC), summing to 2.6 min.", "r²SCAN+U single point (16 atoms, 175 k-points, spin-polarised): 22 s on 16 vCPUs (AMD EPYC).", "r²SCAN+U search for the lowest filling of the orbitals, 2 runs (16 atoms, 8 k-points, spin-polarised, light settings): 13 to 37 s each on 4 vCPUs (AMD EPYC).", "r²SCAN+U relaxation (16 atoms, 54 k-points, spin-polarised, 5 steps): 27 s on 16 vCPUs (AMD EPYC).", "r²SCAN+U single point with band energies, 2 runs (16 atoms, 175 k-points, spin-polarised): 20 s (bands at 6 k-points) and 44 s (bands at 67 k-points) on 16 vCPUs (AMD EPYC).", "r²SCAN+U finite-difference Γ-point phonons with their ground state (16 atoms, 175 k-points, spin-polarised): 25 min on 16 vCPUs (AMD EPYC).", "r²SCAN+U single point with Berry-phase polarisation, 16 runs (16 atoms, spin-polarised): from 76 s (175 k-points) to 6.1 min (324 k-points) on 16 vCPUs (AMD EPYC), summing to 61 min.", "HSE06 single point (16 atoms, 24 k-points, spin-polarised): 3.8 min on 16 vCPUs (AMD EPYC).", "HSE06 DFPT permittivity and Born charges with their ground state (16 atoms, 24 k-points, spin-polarised): 40 min on 32 vCPUs (AMD EPYC).", "PBEsol+U single point, 8 runs (16 atoms, spin-polarised): from 13 s (16 k-points, light settings) to 59 s (175 k-points) on 4 vCPUs (AMD EPYC), summing to 3.5 min.", "PBEsol+U single point (16 atoms, 300 k-points, spin-polarised): 26 s on 16 vCPUs (AMD EPYC).", "PBEsol+U search for the lowest filling of the orbitals, 3 runs (16 atoms, 8 k-points, spin-polarised, light settings): 9 to 26 s each on 4 vCPUs (AMD EPYC), summing to 46 s.", "PBEsol+U single point with band energies, 4 runs (16 atoms, spin-polarised): from 23 s (300 k-points, bands at 6 k-points) to 48 s (300 k-points, bands at 93 k-points) on 16 vCPUs (AMD EPYC), summing to 2.2 min.", "PBEsol+U single point with band energies (16 atoms, 175 k-points, bands at 6 k-points, spin-polarised): 60 s on 4 vCPUs (AMD EPYC).", "PBEsol+U DFPT permittivity and Born charges with their ground state (16 atoms, 175 k-points, 1,400-point k-mesh for the field's response in a reduced basis, spin-polarised): 6.2 min on 32 vCPUs (AMD EPYC).", "PBEsol+U relaxation (16 atoms, 54 k-points, spin-polarised, 5 steps): 21 s on 16 vCPUs (AMD EPYC).", "Together these used 50 vCPU-hours."]}}